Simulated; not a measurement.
{"formula": "SrMgRh2Ga2", "space_group": "P-3m1", "property": "optical response and colour of a metal", "method": {"name": "r²SCAN", "program": "dft", "known_error": "In our tests on 21 metals, its reflectance near 633 nm missed the measured one by 4 percentage points in the median, but by 19 to 28 in copper, TiN and AuAl₂, and in an earlier test by 38 in VN."}, "notes": ["The spectrum is that of independent particles, without local fields or spin–orbit coupling. The free electrons' damping isn't calculated, but taken as 0.1 eV. The transitions between bands are smeared by 0.1 eV, and their lifetimes, which would smooth peaks and dips, are left out.", "A reflectance is a flat surface's at normal incidence, and the colour is that of its mirror reflection in daylight. They and ε are means over polarisations. The film is free-standing and has that mean ε, and the sunlight is AM1.5G. The sphere is far smaller than the wavelength, and a value for a range is a mean over photon energy. The dip is the lowest clear local minimum from 390 to 750 nm, and its place is only rough.", "The lowest plasmon is taken as the first energy at which ε₁ rises through zero with an ε₂ under 2, or under 5 if that zero is sharp. The strongest peak of energy loss can lie far higher. Over 8 eV ε₁ often grazes zero, so the plasmon can be many eV wide, and another zero could have counted. Its energy hasn't been tested against measurement."], "values": {"unscreened_plasma_energy_of_free_electrons_eV": 3.83, "least_unscreened_plasma_energy_over_polarisations_eV": 1.7, "polarisation_of_plasmon_and_onset": "across c", "lowest_plasmon_eV": 13.4, "interband_onset_eV": null, "reflectance_percent": {"450 nm": 47, "550 nm": 59, "633 nm": 60, "650 nm": 57}, "permittivity_at_633_nm": {"ε1": -5.3, "ε2": 16}, "dip_in_reflectance": {"wavelength_nm": 670, "reflectance_percent": 55}, "interband_ε2": {"0.5 eV": 53, "0.75 eV": 43, "1 eV": 31, "1.25 eV": 28, "1.5 eV": 18, "2 eV": 15, "3 eV": 7.6, "5 eV": 4.1}, "plasmonic_quality_−ε1/ε2_at_633_nm": 0.32, "colour_CIELAB": {"L*": 81, "a*": -1, "b*": 10, "C*": 10}, "sunlight_absorbed_by_an_opaque_piece_percent": 41, "daylight_through_a_10_nm_film_percent": 36, "width_of_hyperbolic_range_eV": 0.0, "absorption_of_a_small_sphere_in_water_um2_per_um3": {"400 to 700 nm": 25, "700 to 1350 nm": 4.9}, "mean_interband_ε2_from_800_to_2500_nm": 34}, "structure": {"cell": {"a": 4.292, "c": 7.406}, "sites": [["Sr", "1a", 0, 0, 0], ["Mg", "1b", 0, 0, 0.5], ["Rh", "2d", "1/3", "2/3", 0.3581], ["Ga", "2d", "1/3", "2/3", 0.7022]], "relaxed_in": "r²SCAN", "starting_structure": "a calculated one from the Alexandria database"}, "ground_state": {"method": "r²SCAN", "program": "dft", "energy_above_hull_meV_per_atom": 1, "magnetic_order": "none"}, "notes_on_the_results": {"notes": ["The free electrons' plasma energy is 3.83 eV (4.5 across c and 1.7 along c). The plasmon is given for light polarised across c, where the crystal conducts best. That polarisation's ε₁ first rises through zero at 5.03 eV, but with an ε₂ of 3.3 that is too damped to count as a plasmon. With such a loss a zero counts only if its width is under a fifth of its energy, and this one's width is 1.39 eV. The lowest zero that is sharp, or has little loss, is the plasmon at 13.40 eV.", "Up to 8 eV, the mean ε₂ of the transitions between bands has local peaks of 54 at 0.5 eV, 5.6 at 5.4 eV and 4.7 at 7.2 eV. For light polarised across c, the ε₂ of the transitions between bands is already over 1 at 0.3 eV, the lowest energy that is looked at, so no onset is given. A clear window, in which it stays under 1 just above the plasmon, is looked for only where the plasmon lies under 5 eV.", "At 633 nm, by axis, ε is −11 + 17i across c and 6.1 + 16i along c. Depending on the polarisation, it reflects 66% across c and 46% along c, a contrast of 21 points by the unrounded values.", "Between 0.5 and 5 eV, a small sphere of it in water absorbs with its most prominent peak at 4.78 eV, where its cross-section for each volume is 74 μm² per μm³ and ε is −1.0 + 3.8i for the polarisation that absorbs most. The sphere's plasmon needs ε₁ near −3.5 and a small ε₂.", "From 0.3 eV, the lowest energy that is looked at, to 2.52 eV, ε₁ is negative for one polarisation and positive for another, and that is the widest of several such stretches. But to count as hyperbolic it has to be larger in size than ε₂ in both, and no such range is 0.05 eV wide. Within that stretch it comes nearest at 1.60 eV, where ε is −18 + 14i across c and 9.6 + 13i along c."]}, "run_times": {"this_property": ["r²SCAN single point with independent-particle optics (6 atoms, 600 k-points, 91 bands, k·p interpolation between the k-points): 57 s on 4 vCPUs (AMD EPYC)."]}}